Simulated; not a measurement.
{"formula": "NiCo5S8", "space_group": "F-43m", "property": "magnetic ground state among collinear orders", "method": {"name": "r²SCAN", "program": "dft", "known_error": "On metals of V to Ni other than oxides and halides in our tests, it told rightly whether a magnet has a net moment or is an antiferromagnet in 82 of 96, made strong magnets' net moments 14% too large on average, and gave moments to 13 of 22 that have no magnetic order."}, "notes": ["The moments are spins alone, and a site's is that within a sphere whose radius is about 0.4 of its atom's shortest bond.", "A label such as Co1 counts that element's sites, in the structure's order.", "The polarisation is averaged over about 0.1 eV.", "In our tests r²SCAN made most magnetic metals' net moments too large, a few by over half. A weak moment can be several times too large, and even a large one may not be real.", "Without a U, r²SCAN can turn an insulating sulfide or selenide with moments into a metal, as r²SCAN did GaV₄S₈ in our tests, though most such metals had no gap in HSE06 either."], "caution": "Some of these results are doubtful; see the notes after them.", "values": {"magnetic_order": "ferrimagnetic", "kind_of_order_is_decided_in_this_method": true, "net_moment_μB_per_formula_unit": 1.0, "magnetisation_T": 0.057, "site_moments_μB": {"Ni": -0.69, "Co1": 1.8, "S2": -0.04}, "spin_polarisation_at_fermi_level_percent": 97, "whole_band_gap_of_the_insulating_spin_eV": 0.39, "list_of_orders": [{"order": "the ground state's order (spins opposed in all of the Co1–Ni pairs at 4.06 Å and none of the Ni–Ni pairs at 6.63 Å)", "energy_meV_per_magnetic_atom": 0}, {"order": "spins opposed in 3/4 of the Co1–Ni pairs at 4.06 Å and half of the Ni–Ni pairs at 6.63 Å", "energy_meV_per_magnetic_atom": 43}, {"order": "spins opposed in half of the Co1–Ni pairs at 4.06 Å and 2/3 of the Ni–Ni pairs at 6.63 Å (0.5 μB on Ni)", "energy_meV_per_magnetic_atom": 60}]}, "structure": {"cell": {"a": 9.374}, "sites": [["Ni", "4a", 0, 0, 0], ["Co", "4c", 0.25, 0.25, 0.25], ["Co", "16e", 0.6256, 0.6256, 0.6256], ["S", "16e", 0.3858, 0.3858, 0.3858], ["S", "16e", 0.865, 0.865, 0.865]], "relaxed_in": "r²SCAN", "starting_structure": "a calculated one from the Materials Project"}, "ground_state": {"method": "r²SCAN", "program": "dft", "energy_above_hull_meV_per_atom": 7}, "notes_on_the_results": {"notes": ["By their coarse meshes of k-points, the list's energies can be several meV off.", "Spins are opposed in all of the Co1–Ni pairs at 4.06 Å.", "This is the lowest state found from 26 collinear starts. The list's distances and energies, per magnetic atom, are from rougher runs with fewer k-points, on the structure relaxed from parallel spins. Some spins of a parallel start turned over by themselves, so there is no relaxed parallel state to compare with. The list leaves out further states, from +62 up. The atoms that count as magnetic here are all of the Ni and 1/5 of the Co.", "It is a half-metal, with its gap in the minority spin."]}}